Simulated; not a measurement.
{"formula": "BaCaPd2", "space_group": "R-3m", "property": "relaxed structure and formation energy", "method": {"name": "r²SCAN", "program": "dft", "known_error": "On alloys and other crystals with few anions or none in our tests, it missed measured formation enthalpies by 0.05 eV per atom and volumes by 1.5% on average. Its competing phases and elements may have used any of our builds. Put on one zero, their energies agreed within 0.13 meV per atom in nine of ten, but about one magnetic run in fifty ended in another state."}, "notes": ["A learned potential took the relaxation's first steps, and DFT finished it. No distortion of lower symmetry was looked for, except any that an order of spins or orbitals brings, so the crystal may be unstable against one.", "The hull is built from a list of measured and predicted phases of these elements, in the same method. Most of those were relaxed by a learned potential and then loosely by DFT, which in a few left the potential's cell as it was.", "In our tests the cohesive energies of 22 transition metals missed by 0.4 eV per atom on average, and a compound carries its elements' errors in proportion.", "The states at the Fermi level are averaged over about 0.1 eV.", "The formation energy is relative to bcc Ba, fcc Ca and fcc Pd (ferromagnetic in r²SCAN, unlike the real metal; the moments lower that metal by about 10 meV per Pd atom).", "Our list of phases has no other structure of this formula, so none was compared."], "values": {"formation_energy_eV_per_atom": -0.536, "energy_above_hull_meV_per_atom": 93, "cohesive_energy_eV_per_atom": 3.62, "band_gap_eV": 0.0, "states_at_fermi_level_per_eV_per_atom": 0.23, "unenhanced_sommerfeld_coefficient_mJ_per_K2_per_mol_of_atoms": 0.54, "density_g_per_cm3": 5.82, "volume_Å3_per_atom": 27.85, "magnetic_order": "none", "dimensions_of_bonding": 3, "is_polar": false, "nearest_neighbours_Å": {"Ca–Pd": 2.88, "Ba–Pd": 3.4}, "neighbours": {"Ba": "8 Pd (2 at 3.40 and 6 at 3.48 Å) and 6 Ca at 3.91 Å", "Ca": "6 Pd at 2.88 Å and 6 Ba at 3.91 Å [distorted icosahedron]", "Pd": "3 Ca at 2.88 Å, 3 Pd at 3.10 Å and 4 Ba (1 at 3.40 and 3 at 3.48 Å)"}, "lowest_mixture_of_other_formulas": [{"formula": "BaPd", "space_group": "P6_3/mmc", "share_of_atoms": 0.5, "formation_energy_eV_per_atom": -0.589, "structure_is_from": "the Materials Project"}, {"formula": "CaPd", "space_group": "Cmcm", "share_of_atoms": 0.5, "formation_energy_eV_per_atom": -0.67, "structure_is_by_analogy": true}], "energy_above_that_mixture_meV_per_atom": 93}, "structure": {"cell": {"a": 4.852, "c": 16.389}, "sites": [["Ba", "3a", 0, 0, 0], ["Ca", "3b", 0, 0, 0.5], ["Pd", "6c", 0, 0, 0.2074]], "relaxed_in": "r²SCAN", "before_relaxation": {"source": "a calculated one from the Alexandria database", "space_group": "R-3m", "cell": {"a": 4.894, "c": 16.403}, "sites": [["Ba", "3a", 0, 0, 0], ["Ca", "3b", 0, 0, 0.5], ["Pd", "6c", 0, 0, 0.2091]]}}, "notes_on_the_results": {"notes": ["No lower state came from starting with parallel spins.", "It has no gap, as the valence and conduction bands overlap, by at least 0.58 eV."]}, "run_times": {"relaxation_and_ground_state": ["The learned potential PET-MAD, first guess at the structure, which DFT may not use (4 atoms): 17 s on 4 vCPUs (AMD EPYC).", "r²SCAN single point, 4 runs (4 atoms): from 8 s (108 k-points, spin-polarised) to 14 s (320 k-points, spin-polarised, light settings) on 4 vCPUs (Intel Xeon), summing to 39 s.", "r²SCAN relaxation (4 atoms, 432 k-points, 6 steps): 15 s on 4 vCPUs (Intel Xeon).", "r²SCAN relaxation (4 atoms, 1,936 k-points, 5 steps): 29 s on 16 vCPUs (Intel Xeon).", "r²SCAN single point with band energies, 3 runs (4 atoms, 448 k-points): from 8 s (bands at 33 k-points) to 17 s (bands at 196 k-points) on 4 vCPUs (Intel Xeon), summing to 33 s.", "r²SCAN single point with band energies (4 atoms, 448 k-points, bands at 655 k-points): 10 s on 16 vCPUs (Intel Xeon).", "Together these used 17 vCPU-minutes."]}}